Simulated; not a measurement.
{"series": "Core levels after adsorption of AlHMe2 on the metals, nitrides and oxides that meet in selective deposition", "what_changes": "the surface", "about": "These values are gathered from the members' own records, and the series may have further members that aren't given here. A pair of members is compared in the methods that have both. The methods disagree on it if two put it in opposite orders, each by more than any stated margin, and it's otherwise too close to tell if one is within that margin. Signs are counted likewise. A percentage is null where the mean size is within the margin. Agreement between methods doesn't show that they're right.", "quantities": [{"quantity": "Al 2p3/2 binding energy from the Fermi level, in eV", "methods_and_checks": ["Plane-wave PAW DFT in VASP 6.6.1, as the difference of total energies with and without a core hole, corrected on a surface for the hole's periodic images. Each functional takes the same structure, which r²SCAN+rVV10 in our DFT code relaxed, mostly from a learned potential's proposal. Each element's binding energies are tied to one measured line, so the functionals' agreement on their size shows little, and it's their changes between members that test them. The runs have a frozen core, and on our test molecules r²SCAN's 2p shifts of Al, Si, P and S were on average 6 to 7% larger than all-electron PySCF's, by up to 0.6 eV, and some metals' were off by as large a share or more. A small shift whose initial- and final-state parts nearly cancel can be off by a larger one. A member with unlike atoms of an element gives the sort that its note names. Unless the quantity names an element, that atom can be of another element from one member to the next, as the one that binds comes first. Outside metals each face has its own zero, its vacuum level, so a change of binding energy between faces includes that of their potentials, and spectra wouldn't show it as it stands. Members can differ in their site and coverage, and their own records have the known errors."], "members": [{"member": "bare Cu(111)", "note": "2p3/2 of Al in AlHMe2, bonded to H and 2 C, and to 3 Cu of the surface; its sort is unchecked against measurements", "r²SCAN": 72.23, "RPBE": 72.29, "PBEsol": 72.25}, {"member": "bare Ru(0001)", "note": "2p3/2 of Al in AlHMe2, bonded to H and 2 C, and to 3 Ru of the surface; its sort is unchecked against measurements", "r²SCAN": 72.4, "RPBE": 72.42, "PBEsol": 72.36}, {"member": "Ru(0001), with a quarter layer of O in hcp hollows (2×2)", "note": "2p3/2 of Al in AlHMe2, bonded to H and 2 C, and to O and Ru of the surface; its own record has a doubt; its sort is unchecked against measurements", "r²SCAN": 72.61, "RPBE": 72.65, "PBEsol": 72.55}, {"member": "bare Mo(110)", "note": "2p3/2 of Al in AlHMe2, bonded to H and C, and to 3 Mo of the surface; its own record has a doubt; its sort is unchecked against measurements", "r²SCAN": 72.58, "RPBE": 72.64, "PBEsol": 72.61}, {"member": "bare TiN(100)", "note": "2p3/2 of Al in AlHMe2, bonded to H and 2 C, and to N of the surface; its sort is unchecked against measurements", "r²SCAN": 73.64, "RPBE": 73.56, "PBEsol": 73.43}], "agreement": {"margin": 0.1, "all methods": {"on_each_member's_sign": {"agree": 5, "disagree": 0}, "on_each_pair's_order": {"agree": 9, "disagree": 0, "too_close_to_tell": 1}}, "RPBE against r²SCAN": {"on_each_member's_sign": {"agree": 5, "disagree": 0}, "on_each_pair's_order": {"agree": 9, "disagree": 0, "too_close_to_tell": 1}, "mean_difference": 0.02, "mean_absolute_difference_as_percent_of_the_mean_size": 0.1, "mean_absolute_difference_in_changes_between_members_as_percent_of_their_mean_size": 10.6}, "PBEsol against r²SCAN": {"on_each_member's_sign": {"agree": 5, "disagree": 0}, "on_each_pair's_order": {"agree": 9, "disagree": 0, "too_close_to_tell": 1}, "mean_difference": -0.052, "mean_absolute_difference_as_percent_of_the_mean_size": 0.1, "mean_absolute_difference_in_changes_between_members_as_percent_of_their_mean_size": 18.5}}}, {"quantity": "shift from free AlHMe2's Al bonded to H and 2 C, in eV", "methods_and_checks": ["Plane-wave PAW DFT in VASP 6.6.1, as the difference of total energies with and without a core hole, corrected on a surface for the hole's periodic images. Each functional takes the same structure, which r²SCAN+rVV10 in our DFT code relaxed, mostly from a learned potential's proposal. Each element's binding energies are tied to one measured line, so the functionals' agreement on their size shows little, and it's their changes between members that test them. The runs have a frozen core, and on our test molecules r²SCAN's 2p shifts of Al, Si, P and S were on average 6 to 7% larger than all-electron PySCF's, by up to 0.6 eV, and some metals' were off by as large a share or more. A small shift whose initial- and final-state parts nearly cancel can be off by a larger one. A member with unlike atoms of an element gives the sort that its note names. Unless the quantity names an element, that atom can be of another element from one member to the next, as the one that binds comes first. Outside metals each face has its own zero, its vacuum level, so a change of binding energy between faces includes that of their potentials, and spectra wouldn't show it as it stands. Members can differ in their site and coverage, and their own records have the known errors."], "members": [{"member": "bare Cu(111)", "note": "2p3/2 of Al in AlHMe2, bonded to H and 2 C, and to 3 Cu of the surface; counted from free AlHMe2's Al bonded to H and 2 C; its sort is unchecked against measurements", "r²SCAN": -2.72, "RPBE": -2.85, "PBEsol": -2.61}, {"member": "bare Ru(0001)", "note": "2p3/2 of Al in AlHMe2, bonded to H and 2 C, and to 3 Ru of the surface; counted from free AlHMe2's Al bonded to H and 2 C; its sort is unchecked against measurements", "r²SCAN": -2.35, "RPBE": -2.47, "PBEsol": -2.24}, {"member": "Ru(0001), with a quarter layer of O in hcp hollows (2×2)", "note": "2p3/2 of Al in AlHMe2, bonded to H and 2 C, and to O and Ru of the surface; counted from free AlHMe2's Al bonded to H and 2 C; its own record has a doubt; its sort is unchecked against measurements", "r²SCAN": -1.98, "RPBE": -2.07, "PBEsol": -1.93}, {"member": "bare Mo(110)", "note": "2p3/2 of Al in AlHMe2, bonded to H and C, and to 3 Mo of the surface; counted from free AlHMe2's Al bonded to H and 2 C; its own record has a doubt; its sort is unchecked against measurements", "r²SCAN": -2.59, "RPBE": -2.67, "PBEsol": -2.43}, {"member": "bare TiN(100)", "note": "2p3/2 of Al in AlHMe2, bonded to H and 2 C, and to N of the surface; counted from free AlHMe2's Al bonded to H and 2 C; its sort is unchecked against measurements", "r²SCAN": -3.46, "RPBE": -3.57, "PBEsol": -3.44}, {"member": "β-Si₃N₄(0001) with 6.0 NH₂ and 6.0 NH per nm²", "note": "2p3/2 of Al in AlHMe2, bonded to H and 2 C, and to N of the surface; counted from free AlHMe2's Al bonded to H and 2 C; its sort is unchecked against measurements", "r²SCAN": -3.49, "HSE06": -3.52, "PBEsol": -3.54}, {"member": "hydroxylated α-Al₂O₃(0001), with 15.3 bridging OH per nm²", "note": "2p3/2 of Al in AlHMe2, bonded to H and 2 C, and to O of the surface; counted from free AlHMe2's Al bonded to H and 2 C; its sort is unchecked against measurements", "r²SCAN": -2.72, "HSE06": -2.75, "PBEsol": -2.77}, {"member": "hydroxylated monoclinic HfO₂(-111), with 2.3 terminal OH and 2.3 bridging OH per nm²", "note": "2p3/2 of Al in AlHMe2, bonded to H and 2 C, and to 2 O of the surface; counted from free AlHMe2's Al bonded to H and 2 C; its sort is unchecked against measurements", "r²SCAN": -1.65, "HSE06": -1.63, "PBEsol": -1.78}, {"member": "amorphous SiO₂ with 4.1 OH per nm²", "note": "2p3/2 of Al in AlHMe2, bonded to H and 2 C, and to O of the surface; counted from free AlHMe2's Al bonded to H and 2 C; its sort is unchecked against measurements", "r²SCAN": -1.63, "HSE06": -1.64, "PBEsol": -1.69}, {"member": "α-cristobalite SiO₂(101) with 4.9 single silanols per nm²", "note": "2p3/2 of Al in AlHMe2, bonded to H and 2 C, and to O of the surface; counted from free AlHMe2's Al bonded to H and 2 C; its sort is unchecked against measurements", "r²SCAN": -1.12, "HSE06": -1.13, "PBEsol": -1.18}, {"member": "α-cristobalite SiO₂(101) with 2.4 OSiMe₃ and 2.4 OH per nm²", "note": "2p3/2 of Al in AlHMe2, bonded to H and 2 C, and to O of the surface; counted from free AlHMe2's Al bonded to H and 2 C; its sort is unchecked against measurements", "r²SCAN": -2.27, "HSE06": -2.3, "PBEsol": -2.35}], "agreement": {"margin": 0.1, "all methods": {"on_each_member's_sign": {"agree": 11, "disagree": 0}, "on_each_pair's_order": {"agree": 50, "disagree": 0, "too_close_to_tell": 5}}, "PBEsol against r²SCAN": {"on_each_member's_sign": {"agree": 11, "disagree": 0}, "on_each_pair's_order": {"agree": 50, "disagree": 0, "too_close_to_tell": 5}, "mean_difference": 0.00182, "mean_absolute_difference_as_percent_of_the_mean_size": 3.4, "mean_absolute_difference_in_changes_between_members_as_percent_of_their_mean_size": 12.4}, "HSE06 against r²SCAN": {"on_each_member's_sign": {"agree": 6, "disagree": 0}, "on_each_pair's_order": {"agree": 14, "disagree": 0, "too_close_to_tell": 1}, "mean_difference": -0.015, "mean_absolute_difference_as_percent_of_the_mean_size": 1.0, "mean_absolute_difference_in_changes_between_members_as_percent_of_their_mean_size": 2.1}, "RPBE against r²SCAN": {"on_each_member's_sign": {"agree": 5, "disagree": 0}, "on_each_pair's_order": {"agree": 10, "disagree": 0}, "mean_difference": -0.106, "mean_absolute_difference_as_percent_of_the_mean_size": 4.0, "mean_absolute_difference_in_changes_between_members_as_percent_of_their_mean_size": 3.9}}}, {"quantity": "C 1s binding energy from the Fermi level, in eV", "methods_and_checks": ["Plane-wave PAW DFT in VASP 6.6.1, as the difference of total energies with and without a core hole, corrected on a surface for the hole's periodic images. Each functional takes the same structure, which r²SCAN+rVV10 in our DFT code relaxed, mostly from a learned potential's proposal. Each element's binding energies are tied to one measured line, so the functionals' agreement on their size shows little, and it's their changes between members that test them. The runs have a frozen core, and on our test molecules r²SCAN's 2p shifts of Al, Si, P and S were on average 6 to 7% larger than all-electron PySCF's, by up to 0.6 eV, and some metals' were off by as large a share or more. A small shift whose initial- and final-state parts nearly cancel can be off by a larger one. A member with unlike atoms of an element gives the sort that its note names. Unless the quantity names an element, that atom can be of another element from one member to the next, as the one that binds comes first. Outside metals each face has its own zero, its vacuum level, so a change of binding energy between faces includes that of their potentials, and spectra wouldn't show it as it stands. Members can differ in their site and coverage, and their own records have the known errors."], "members": [{"member": "bare Cu(111)", "note": "1s of C in AlHMe2, bonded to 3 H and Al; its sort is unchecked against measurements", "r²SCAN": 282.86, "RPBE": 282.96, "PBEsol": 282.93}, {"member": "bare Ru(0001)", "note": "1s of C in AlHMe2, bonded to 3 H and Al, and to Ru of the surface; its sort is unchecked against measurements", "r²SCAN": 283.35, "RPBE": 283.39, "PBEsol": 283.4}, {"member": "Ru(0001), with a quarter layer of O in hcp hollows (2×2)", "note": "1s of C in AlHMe2, bonded to 3 H and Al; its own record has a doubt; its sort is unchecked against measurements", "r²SCAN": 282.6, "RPBE": 282.73, "PBEsol": 282.68}, {"member": "bare Mo(110)", "note": "1s of C in AlHMe2, bonded to 3 H, and to 2 Mo of the surface; its own record has a doubt; its sort is unchecked against measurements", "r²SCAN": 284.06, "RPBE": 284.12, "PBEsol": 284.17}, {"member": "bare TiN(100)", "note": "1s of C in AlHMe2, bonded to 3 H and Al; its own record has a doubt; its sort is unchecked against measurements. With a hole in every cell the work function is under 2 eV, so the species probably draws too many electrons.", "r²SCAN": 284.66, "RPBE": 284.58, "PBEsol": 284.56}], "agreement": {"margin": 0.1, "all methods": {"on_each_member's_sign": {"agree": 5, "disagree": 0}, "on_each_pair's_order": {"agree": 10, "disagree": 0}}, "RPBE against r²SCAN": {"on_each_member's_sign": {"agree": 5, "disagree": 0}, "on_each_pair's_order": {"agree": 10, "disagree": 0}, "mean_difference": 0.05, "mean_absolute_difference_as_percent_of_the_mean_size": 0.0, "mean_absolute_difference_in_changes_between_members_as_percent_of_their_mean_size": 9.0}, "PBEsol against r²SCAN": {"on_each_member's_sign": {"agree": 5, "disagree": 0}, "on_each_pair's_order": {"agree": 10, "disagree": 0}, "mean_difference": 0.042, "mean_absolute_difference_as_percent_of_the_mean_size": 0.0, "mean_absolute_difference_in_changes_between_members_as_percent_of_their_mean_size": 8.5}}}, {"quantity": "shift from free AlHMe2's C bonded to 3 H and Al, in eV", "methods_and_checks": ["Plane-wave PAW DFT in VASP 6.6.1, as the difference of total energies with and without a core hole, corrected on a surface for the hole's periodic images. Each functional takes the same structure, which r²SCAN+rVV10 in our DFT code relaxed, mostly from a learned potential's proposal. Each element's binding energies are tied to one measured line, so the functionals' agreement on their size shows little, and it's their changes between members that test them. The runs have a frozen core, and on our test molecules r²SCAN's 2p shifts of Al, Si, P and S were on average 6 to 7% larger than all-electron PySCF's, by up to 0.6 eV, and some metals' were off by as large a share or more. A small shift whose initial- and final-state parts nearly cancel can be off by a larger one. A member with unlike atoms of an element gives the sort that its note names. Unless the quantity names an element, that atom can be of another element from one member to the next, as the one that binds comes first. Outside metals each face has its own zero, its vacuum level, so a change of binding energy between faces includes that of their potentials, and spectra wouldn't show it as it stands. Members can differ in their site and coverage, and their own records have the known errors."], "members": [{"member": "bare Cu(111)", "note": "1s of C in AlHMe2, bonded to 3 H and Al; counted from free AlHMe2's C bonded to 3 H and Al; its sort is unchecked against measurements", "r²SCAN": -1.95, "RPBE": -2.08, "PBEsol": -1.9}, {"member": "bare Ru(0001)", "note": "1s of C in AlHMe2, bonded to 3 H and Al, and to Ru of the surface; counted from free AlHMe2's C bonded to 3 H and Al; its sort is unchecked against measurements", "r²SCAN": -1.25, "RPBE": -1.39, "PBEsol": -1.17}, {"member": "Ru(0001), with a quarter layer of O in hcp hollows (2×2)", "note": "1s of C in AlHMe2, bonded to 3 H and Al; counted from free AlHMe2's C bonded to 3 H and Al; its own record has a doubt; its sort is unchecked against measurements", "r²SCAN": -1.85, "RPBE": -1.9, "PBEsol": -1.77}, {"member": "bare Mo(110)", "note": "1s of C in AlHMe2, bonded to 3 H, and to 2 Mo of the surface; counted from free AlHMe2's C bonded to 3 H and Al; its own record has a doubt; its sort is unchecked against measurements", "r²SCAN": -0.96, "RPBE": -1.09, "PBEsol": -0.84}, {"member": "bare TiN(100)", "note": "1s of C in AlHMe2, bonded to 3 H and Al; counted from free AlHMe2's C bonded to 3 H and Al; its own record has a doubt; its sort is unchecked against measurements. With a hole in every cell the work function is under 2 eV, so the species probably draws too many electrons.", "r²SCAN": -2.29, "RPBE": -2.44, "PBEsol": -2.29}, {"member": "β-Si₃N₄(0001) with 6.0 NH₂ and 6.0 NH per nm²", "note": "1s of C in AlHMe2, bonded to 3 H and Al; counted from free AlHMe2's C bonded to 3 H and Al; its sort is unchecked against measurements", "r²SCAN": -2.52, "HSE06": -2.52, "PBEsol": -2.53}, {"member": "hydroxylated α-Al₂O₃(0001), with 15.3 bridging OH per nm²", "note": "1s of C in AlHMe2, bonded to 3 H and Al; counted from free AlHMe2's C bonded to 3 H and Al; its sort is unchecked against measurements", "r²SCAN": -2.04, "HSE06": -2.06, "PBEsol": -2.04}, {"member": "hydroxylated monoclinic HfO₂(-111), with 2.3 terminal OH and 2.3 bridging OH per nm²", "note": "1s of C in AlHMe2, bonded to 3 H and Al, and to Hf of the surface; counted from free AlHMe2's C bonded to 3 H and Al; its sort is unchecked against measurements", "r²SCAN": -1.41, "HSE06": -1.38, "PBEsol": -1.43}, {"member": "amorphous SiO₂ with 4.1 OH per nm²", "note": "1s of C in AlHMe2, bonded to 3 H and Al; counted from free AlHMe2's C bonded to 3 H and Al; its sort is unchecked against measurements", "r²SCAN": -1.31, "HSE06": -1.3, "PBEsol": -1.31}, {"member": "α-cristobalite SiO₂(101) with 4.9 single silanols per nm²", "note": "1s of C in AlHMe2, bonded to 3 H and Al; counted from free AlHMe2's C bonded to 3 H and Al; its sort is unchecked against measurements", "r²SCAN": -1.02, "HSE06": -1.02, "PBEsol": -1.04}, {"member": "α-cristobalite SiO₂(101) with 2.4 OSiMe₃ and 2.4 OH per nm²", "note": "1s of C in AlHMe2, bonded to 3 H and Al; counted from free AlHMe2's C bonded to 3 H and Al; its sort is unchecked against measurements", "r²SCAN": -1.83, "HSE06": -1.84, "PBEsol": -1.86}], "agreement": {"margin": 0.1, "all methods": {"on_each_member's_sign": {"agree": 11, "disagree": 0}, "on_each_pair's_order": {"agree": 48, "disagree": 0, "too_close_to_tell": 7}}, "PBEsol against r²SCAN": {"on_each_member's_sign": {"agree": 11, "disagree": 0}, "on_each_pair's_order": {"agree": 48, "disagree": 0, "too_close_to_tell": 7}, "mean_difference": 0.0227, "mean_absolute_difference_as_percent_of_the_mean_size": 2.2, "mean_absolute_difference_in_changes_between_members_as_percent_of_their_mean_size": 9.3}, "HSE06 against r²SCAN": {"on_each_member's_sign": {"agree": 6, "disagree": 0}, "on_each_pair's_order": {"agree": 14, "disagree": 0, "too_close_to_tell": 1}, "mean_difference": 0.00167, "mean_absolute_difference_as_percent_of_the_mean_size": 0.7, "mean_absolute_difference_in_changes_between_members_as_percent_of_their_mean_size": 3.1}, "RPBE against r²SCAN": {"on_each_member's_sign": {"agree": 5, "disagree": 0}, "on_each_pair's_order": {"agree": 9, "disagree": 0, "too_close_to_tell": 1}, "mean_difference": -0.12, "mean_absolute_difference_as_percent_of_the_mean_size": 7.2, "mean_absolute_difference_in_changes_between_members_as_percent_of_their_mean_size": 6.2}}}, {"quantity": "shift from the substrate's own line, of a surface atom that the species has changed, in eV", "methods_and_checks": ["Plane-wave PAW DFT in VASP 6.6.1, as the difference of total energies with and without a core hole, corrected on a surface for the hole's periodic images. Each functional takes the same structure, which r²SCAN+rVV10 in our DFT code relaxed, mostly from a learned potential's proposal. Each element's binding energies are tied to one measured line, so the functionals' agreement on their size shows little, and it's their changes between members that test them. The runs have a frozen core, and on our test molecules r²SCAN's 2p shifts of Al, Si, P and S were on average 6 to 7% larger than all-electron PySCF's, by up to 0.6 eV, and some metals' were off by as large a share or more. A small shift whose initial- and final-state parts nearly cancel can be off by a larger one. A member with unlike atoms of an element gives the sort that its note names. Unless the quantity names an element, that atom can be of another element from one member to the next, as the one that binds comes first. Outside metals each face has its own zero, its vacuum level, so a change of binding energy between faces includes that of their potentials, and spectra wouldn't show it as it stands. Members can differ in their site and coverage, and their own records have the known errors."], "members": [{"member": "bare Cu(111)", "note": "2p3/2 of surface Cu bonded to H and 9 Cu, and to Al of the species; its sort is unchecked against measurements", "r²SCAN": 0.36, "RPBE": 0.35, "PBEsol": 0.37}, {"member": "bare Ru(0001)", "note": "3d5/2 of surface Ru bonded to H and 9 Ru, and to Al of the species; its sort is unchecked against measurements", "r²SCAN": -0.25, "RPBE": -0.25, "PBEsol": -0.26}, {"member": "Ru(0001), with a quarter layer of O in hcp hollows (2×2)", "note": "3d5/2 of surface Ru bonded to H and 9 Ru, and to Al of the species; its own record has a doubt; its sort is unchecked against measurements", "r²SCAN": -0.34, "RPBE": -0.31, "PBEsol": -0.32}, {"member": "bare Mo(110)", "note": "3d5/2 of surface Mo bonded to 10 Mo, and to C and Al of the species; its own record has a doubt; its sort is unchecked against measurements", "r²SCAN": -0.25, "RPBE": -0.25, "PBEsol": -0.25}, {"member": "bare TiN(100)", "note": "1s of surface N bonded to 5 Ti, and to Al of the species; its sort is unchecked against measurements", "r²SCAN": -0.04, "RPBE": -0.06, "PBEsol": -0.08}, {"member": "β-Si₃N₄(0001) with 6.0 NH₂ and 6.0 NH per nm²", "note": "1s of surface N bonded to 2 H and Si, and to Al of the species; its sort is unchecked against measurements", "r²SCAN": 2.43, "HSE06": 2.44, "PBEsol": 2.25}, {"member": "hydroxylated α-Al₂O₃(0001), with 15.3 bridging OH per nm²", "note": "1s of surface O bonded to H and 2 Al, and to Al of the species; its sort is unchecked against measurements", "r²SCAN": 2.26, "HSE06": 2.26, "PBEsol": 2.09}, {"member": "hydroxylated monoclinic HfO₂(-111), with 2.3 terminal OH and 2.3 bridging OH per nm²", "note": "4f7/2 of surface Hf bonded to 6 O and H, and to C of the species; its sort is unchecked against measurements", "r²SCAN": 0.1, "HSE06": 0.11, "PBEsol": 0.08}, {"member": "amorphous SiO₂ with 4.1 OH per nm²", "note": "1s of surface O bonded to H and Si, and to Al of the species; its sort is unchecked against measurements", "r²SCAN": 0.68, "HSE06": 0.71, "PBEsol": 0.66}, {"member": "α-cristobalite SiO₂(101) with 4.9 single silanols per nm²", "note": "1s of surface O bonded to H and Si, and to Al of the species; its sort is unchecked against measurements", "r²SCAN": 1.94, "HSE06": 1.93, "PBEsol": 1.85}, {"member": "α-cristobalite SiO₂(101) with 2.4 OSiMe₃ and 2.4 OH per nm²", "note": "1s of surface O bonded to H and Si, and to Al of the species; its sort is unchecked against measurements", "r²SCAN": 1.75, "HSE06": 1.73, "PBEsol": 1.64}], "agreement": {"margin": 0.1, "all methods": {"on_each_member's_sign": {"agree": 9, "disagree": 0, "too_close_to_tell": 2}, "on_each_pair's_order": {"agree": 52, "disagree": 0, "too_close_to_tell": 3}}, "PBEsol against r²SCAN": {"on_each_member's_sign": {"agree": 9, "disagree": 0, "too_close_to_tell": 2}, "on_each_pair's_order": {"agree": 52, "disagree": 0, "too_close_to_tell": 3}, "mean_difference": -0.0555, "mean_absolute_difference_as_percent_of_the_mean_size": 6.4, "mean_absolute_difference_in_changes_between_members_as_percent_of_their_mean_size": 6.4}, "HSE06 against r²SCAN": {"on_each_member's_sign": {"agree": 5, "disagree": 0, "too_close_to_tell": 1}, "on_each_pair's_order": {"agree": 15, "disagree": 0}, "mean_difference": 0.00333, "mean_absolute_difference_as_percent_of_the_mean_size": 0.9, "mean_absolute_difference_in_changes_between_members_as_percent_of_their_mean_size": 1.9}, "RPBE against r²SCAN": {"on_each_member's_sign": {"agree": 4, "disagree": 0, "too_close_to_tell": 1}, "on_each_pair's_order": {"agree": 7, "disagree": 0, "too_close_to_tell": 3}, "mean_difference": 0.0, "mean_absolute_difference_as_percent_of_the_mean_size": 4.8, "mean_absolute_difference_in_changes_between_members_as_percent_of_their_mean_size": 6.8}}}, {"quantity": "Al 2p3/2 binding energy from the clean face's vacuum level, in eV", "methods_and_checks": ["Plane-wave PAW DFT in VASP 6.6.1, as the difference of total energies with and without a core hole, corrected on a surface for the hole's periodic images. Each functional takes the same structure, which r²SCAN+rVV10 in our DFT code relaxed, mostly from a learned potential's proposal. Each element's binding energies are tied to one measured line, so the functionals' agreement on their size shows little, and it's their changes between members that test them. The runs have a frozen core, and on our test molecules r²SCAN's 2p shifts of Al, Si, P and S were on average 6 to 7% larger than all-electron PySCF's, by up to 0.6 eV, and some metals' were off by as large a share or more. A small shift whose initial- and final-state parts nearly cancel can be off by a larger one. A member with unlike atoms of an element gives the sort that its note names. Unless the quantity names an element, that atom can be of another element from one member to the next, as the one that binds comes first. Outside metals each face has its own zero, its vacuum level, so a change of binding energy between faces includes that of their potentials, and spectra wouldn't show it as it stands. Members can differ in their site and coverage, and their own records have the known errors."], "members": [{"member": "β-Si₃N₄(0001) with 6.0 NH₂ and 6.0 NH per nm²", "note": "2p3/2 of Al in AlHMe2, bonded to H and 2 C, and to N of the surface; its sort is unchecked against measurements", "r²SCAN": 76.31, "HSE06": 76.23, "PBEsol": 76.24}, {"member": "hydroxylated α-Al₂O₃(0001), with 15.3 bridging OH per nm²", "note": "2p3/2 of Al in AlHMe2, bonded to H and 2 C, and to O of the surface; its sort is unchecked against measurements", "r²SCAN": 77.09, "HSE06": 77.0, "PBEsol": 77.01}, {"member": "hydroxylated monoclinic HfO₂(-111), with 2.3 terminal OH and 2.3 bridging OH per nm²", "note": "2p3/2 of Al in AlHMe2, bonded to H and 2 C, and to 2 O of the surface; its sort is unchecked against measurements", "r²SCAN": 78.15, "HSE06": 78.13, "PBEsol": 78.0}, {"member": "amorphous SiO₂ with 4.1 OH per nm²", "note": "2p3/2 of Al in AlHMe2, bonded to H and 2 C, and to O of the surface; its sort is unchecked against measurements", "r²SCAN": 78.17, "HSE06": 78.12, "PBEsol": 78.09}, {"member": "α-cristobalite SiO₂(101) with 4.9 single silanols per nm²", "note": "2p3/2 of Al in AlHMe2, bonded to H and 2 C, and to O of the surface; its sort is unchecked against measurements", "r²SCAN": 78.68, "HSE06": 78.63, "PBEsol": 78.6}, {"member": "α-cristobalite SiO₂(101) with 2.4 OSiMe₃ and 2.4 OH per nm²", "note": "2p3/2 of Al in AlHMe2, bonded to H and 2 C, and to O of the surface; its sort is unchecked against measurements", "r²SCAN": 77.53, "HSE06": 77.46, "PBEsol": 77.43}], "agreement": {"margin": 0.1, "all methods": {"on_each_member's_sign": {"agree": 6, "disagree": 0}, "on_each_pair's_order": {"agree": 14, "disagree": 0, "too_close_to_tell": 1}}, "HSE06 against r²SCAN": {"on_each_member's_sign": {"agree": 6, "disagree": 0}, "on_each_pair's_order": {"agree": 14, "disagree": 0, "too_close_to_tell": 1}, "mean_difference": -0.06, "mean_absolute_difference_as_percent_of_the_mean_size": 0.1, "mean_absolute_difference_in_changes_between_members_as_percent_of_their_mean_size": 2.9}, "PBEsol against r²SCAN": {"on_each_member's_sign": {"agree": 6, "disagree": 0}, "on_each_pair's_order": {"agree": 14, "disagree": 0, "too_close_to_tell": 1}, "mean_difference": -0.0933, "mean_absolute_difference_as_percent_of_the_mean_size": 0.1, "mean_absolute_difference_in_changes_between_members_as_percent_of_their_mean_size": 2.9}}}, {"quantity": "C 1s binding energy from the clean face's vacuum level, in eV", "methods_and_checks": ["Plane-wave PAW DFT in VASP 6.6.1, as the difference of total energies with and without a core hole, corrected on a surface for the hole's periodic images. Each functional takes the same structure, which r²SCAN+rVV10 in our DFT code relaxed, mostly from a learned potential's proposal. Each element's binding energies are tied to one measured line, so the functionals' agreement on their size shows little, and it's their changes between members that test them. The runs have a frozen core, and on our test molecules r²SCAN's 2p shifts of Al, Si, P and S were on average 6 to 7% larger than all-electron PySCF's, by up to 0.6 eV, and some metals' were off by as large a share or more. A small shift whose initial- and final-state parts nearly cancel can be off by a larger one. A member with unlike atoms of an element gives the sort that its note names. Unless the quantity names an element, that atom can be of another element from one member to the next, as the one that binds comes first. Outside metals each face has its own zero, its vacuum level, so a change of binding energy between faces includes that of their potentials, and spectra wouldn't show it as it stands. Members can differ in their site and coverage, and their own records have the known errors."], "members": [{"member": "β-Si₃N₄(0001) with 6.0 NH₂ and 6.0 NH per nm²", "note": "1s of C in AlHMe2, bonded to 3 H and Al; its sort is unchecked against measurements", "r²SCAN": 287.14, "HSE06": 287.16, "PBEsol": 287.22}, {"member": "hydroxylated α-Al₂O₃(0001), with 15.3 bridging OH per nm²", "note": "1s of C in AlHMe2, bonded to 3 H and Al; its sort is unchecked against measurements", "r²SCAN": 287.61, "HSE06": 287.62, "PBEsol": 287.71}, {"member": "hydroxylated monoclinic HfO₂(-111), with 2.3 terminal OH and 2.3 bridging OH per nm²", "note": "1s of C in AlHMe2, bonded to 3 H and Al, and to Hf of the surface; its sort is unchecked against measurements", "r²SCAN": 288.24, "HSE06": 288.29, "PBEsol": 288.32}, {"member": "amorphous SiO₂ with 4.1 OH per nm²", "note": "1s of C in AlHMe2, bonded to 3 H and Al; its sort is unchecked against measurements", "r²SCAN": 288.35, "HSE06": 288.38, "PBEsol": 288.44}, {"member": "α-cristobalite SiO₂(101) with 4.9 single silanols per nm²", "note": "1s of C in AlHMe2, bonded to 3 H and Al; its sort is unchecked against measurements", "r²SCAN": 288.63, "HSE06": 288.65, "PBEsol": 288.7}, {"member": "α-cristobalite SiO₂(101) with 2.4 OSiMe₃ and 2.4 OH per nm²", "note": "1s of C in AlHMe2, bonded to 3 H and Al; its sort is unchecked against measurements", "r²SCAN": 287.83, "HSE06": 287.84, "PBEsol": 287.89}], "agreement": {"margin": 0.1, "all methods": {"on_each_member's_sign": {"agree": 6, "disagree": 0}, "on_each_pair's_order": {"agree": 14, "disagree": 0, "too_close_to_tell": 1}}, "HSE06 against r²SCAN": {"on_each_member's_sign": {"agree": 6, "disagree": 0}, "on_each_pair's_order": {"agree": 14, "disagree": 0, "too_close_to_tell": 1}, "mean_difference": 0.0233, "mean_absolute_difference_as_percent_of_the_mean_size": 0.0, "mean_absolute_difference_in_changes_between_members_as_percent_of_their_mean_size": 2.6}, "PBEsol against r²SCAN": {"on_each_member's_sign": {"agree": 6, "disagree": 0}, "on_each_pair's_order": {"agree": 15, "disagree": 0}, "mean_difference": 0.08, "mean_absolute_difference_as_percent_of_the_mean_size": 0.0, "mean_absolute_difference_in_changes_between_members_as_percent_of_their_mean_size": 2.6}}}]}